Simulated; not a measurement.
{"formula": "C15H14N2OS2", "space_group": "P-1", "property": "effective masses", "method": {"name": "r²SCAN+rVV10 without spin–orbit coupling or phonons, as the bare bands' conductivity masses, averaged over each edge's carriers at 300 K", "program": "The DFT code and BoltzTraP2 26.3.1"}, "notes": ["A carrier's mass is the harmonic mean over directions.", "The distance to the next band is the least at one k-point, among the states within 0.1 eV of the edge.", "A density-of-states mass gives the effective density of states at 300 K, and can lie under the conductivity mass where a band isn't parabolic.", "Values are capped at 50 mₑ. A heavier mass is only rough, and the interpolation's noise can make it far too light.", "Coordinates of k are in the reciprocal axes of the conventional cell.", "The remaining notes are on the crystal's structure and ground state.", "In a crystal of molecules, the gap in r²SCAN+rVV10 was typically 35 to 45% narrower than by G₀W₀ in our tests."], "structure": {"cell": {"a": 5.794, "b": 9.259, "c": 13.062, "alpha": 95.84, "beta": 91.79, "gamma": 91.66}, "sites": [["C", "2i", 0.0115, 0.2516, 0.0981], ["C", "2i", 0.0382, 0.0864, 0.7165], ["C", "2i", 0.0689, 0.5465, 0.1648], ["C", "2i", 0.1107, 0.5338, 0.7989], ["C", "2i", 0.1029, 0.8108, 0.4684], ["C", "2i", 0.1176, 0.2267, 0.5739], ["C", "2i", 0.1407, 0.6816, 0.8323], ["C", "2i", 0.1646, 0.3845, 0.4045], ["C", "2i", 0.1862, 0.1744, 0.667], ["C", "2i", 0.1823, 0.95, 0.3259], ["C", "2i", 0.1917, 0.3326, 0.062], ["C", "2i", 0.2204, 0.4796, 0.0955], ["C", "2i", 0.2504, 0.8985, 0.418], ["C", "2i", 0.3242, 0.7638, 0.7848], ["C", "2i", 0.4145, 0.0184, 0.1833], ["H", "2i", 0.0054, 0.8638, 0.9263], ["H", "2i", 0.0073, 0.4418, 0.4235], ["H", "2i", 0.0915, 0.049, 0.7891], ["H", "2i", 0.0921, 0.6612, 0.1898], ["H", "2i", 0.1217, 0.289, 0.3507], ["H", "2i", 0.1639, 0.7711, 0.5391], ["H", "2i", 0.2279, 0.4843, 0.7435], ["H", "2i", 0.2842, 0.4554, 0.3687], ["H", "2i", 0.3087, 0.28, 0.0078], ["H", "2i", 0.356, 0.2044, 0.7015], ["H", "2i", 0.3605, 0.5436, 0.0675], ["H", "2i", 0.3842, 0.8974, 0.9213], ["H", "2i", 0.4236, 0.9237, 0.4495], ["H", "2i", 0.4208, 0.1276, 0.3231], ["O", "2i", 0.382, 0.729, 0.6961], ["N", "2i", 0.3397, 0.0413, 0.2792], ["N", "2i", 0.4229, 0.8822, 0.845], ["S", "2i", 0.3184, 0.3366, 0.5171], ["S", "2i", 0.3293, 0.8777, 0.0981]], "relaxed_in": "r²SCAN+rVV10", "starting_structure": "a measured one from the Crystallography Open Database"}, "values": {"electron_mass_mₑ": 9.1, "electron_masses_by_direction_mₑ": {"along a": 3.4, "at 5° from b": 42, "at 5° from the normal to the ab plane": "over 50"}, "electron_density_of_states_mass_mₑ": 6.7, "effective_density_of_conduction_states_at_300_K_per_cm3": 4.3e+20, "conduction_bottom_at": "zone-boundary point k = (0.5, 0, −0.5)", "distance_to_the_next_conduction_band_eV": 0.13, "hole_mass_mₑ": 37, "hole_masses_by_direction_mₑ": {"at 22° from [11−1]": 21, "at 30° from [1−10]": 39, "at 14° from [011]": "over 50"}, "hole_density_of_states_mass_mₑ": 12, "effective_density_of_valence_states_at_300_K_per_cm3": 9.9e+20, "valence_top_at": "zone-boundary point k = (0.5, −0.5, 0)", "distance_to_the_next_valence_band_eV": 0.12}, "ground_state": {"method": "r²SCAN+rVV10", "program": "dft", "energy_above_hull_meV_per_atom": 176, "magnetic_order": "none"}, "notes_on_the_results": {"notes": ["Electrons, whose edge lies at the zone-boundary point k = (0.5, 0, −0.5): 3.39 mₑ along a, 41.6 at 5° from b and 100 at 5° from the normal to the ab plane, with a harmonic mean of 9.11. Their density-of-states mass, with all bands and valleys, is 6.69 mₑ. At the edge's own wavevector, the next band lies 0.17 eV higher. Among the states within 0.1 eV of the edge, that vertical distance falls to about 0.13 eV.", "Holes, whose edge lies at the zone-boundary point k = (0.5, −0.5, 0): 20.7 mₑ at 22° from [11−1], 38.6 at 30° from [1−10] and 160 at 14° from [011], with a harmonic mean of 37.3. Their density-of-states mass, with all bands and valleys, is 11.6 mₑ. At the edge's own wavevector, the next band lies 0.18 eV lower. Among the states within 0.1 eV of the edge, that vertical distance falls to about 0.12 eV.", "The remaining notes are on the crystal's structure and ground state.", "Its volume ends 7% smaller than in the measured structure from which it began. The calculation leaves out thermal and zero-point expansion."], "on_the_method": {"known_error": "We have no test on crystals of molecules or on bands as narrow as its electrons' and holes', whose masses depend strongly on the functional, and whose real carriers often hop as small polarons."}}, "run_times": {"this_property": ["r²SCAN+rVV10 single point with band energies, 4 runs (68 atoms, 16 k-points): from 24 s (bands at 149 k-points) to 2.0 min (bands at 320 k-points) on 16 vCPUs, summing to 4.4 min.", "BoltzTraP2, band interpolation and Boltzmann transport (68 atoms, 4 bands, 156 irreducible k-points): 2 s on 4 vCPUs (AMD EPYC).", "Together these used 70 vCPU-minutes."]}}